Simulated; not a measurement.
{"formula": "Na2TlIn6", "space_group": "R-3m", "property": "optical response and colour of a metal", "method": {"name": "r²SCAN", "program": "dft", "known_error": "In our tests on 21 metals, its reflectance near 633 nm missed the measured one by 4 percentage points in the median, but by 19 to 28 in copper, TiN and AuAl₂, and in an earlier test by 38 in VN."}, "notes": ["The spectrum is that of independent particles, without local fields or spin–orbit coupling. The free electrons' damping isn't calculated, but taken as 0.1 eV. The transitions between bands are smeared by 0.1 eV, and their lifetimes, which would smooth peaks and dips, are left out.", "A reflectance is a flat surface's at normal incidence, and the colour is that of its mirror reflection in daylight. They and ε are means over polarisations. The film is free-standing and has that mean ε, and the sunlight is AM1.5G. The sphere is far smaller than the wavelength, and a value for a range is a mean over photon energy.", "The lowest plasmon is taken as the first energy at which ε₁ rises through zero with an ε₂ under 2, or under 5 if that zero is sharp. The strongest peak of energy loss can lie far higher. Over 8 eV ε₁ often grazes zero, so the plasmon can be many eV wide, and another zero could have counted. Its energy hasn't been tested against measurement."], "structure": {"cell": {"a": 8.933, "c": 10.452}, "sites": [["Na", "6c", 0, 0, 0.3301], ["Tl", "3a", 0, 0, 0], ["In", "18g", 0.3328, 0, 0.5]], "relaxed_in": "r²SCAN", "starting_structure": "a calculated one from the Alexandria database"}, "values": {"unscreened_plasma_energy_of_free_electrons_eV": 4.95, "least_unscreened_plasma_energy_over_polarisations_eV": 4.43, "polarisation_of_plasmon_and_onset": "along c", "lowest_plasmon_eV": 10.76, "interband_onset_eV": null, "reflectance_percent": {"450 nm": 75, "550 nm": 76, "633 nm": 80, "650 nm": 80}, "permittivity_at_633_nm": {"ε1": -26, "ε2": 20}, "interband_ε2": {"0.5 eV": 93, "0.75 eV": 66, "1 eV": 69, "1.25 eV": 51, "1.5 eV": 47, "2 eV": 19, "3 eV": 8.0, "5 eV": 1.7}, "plasmonic_quality_−ε1/ε2_at_633_nm": 1.2, "colour_CIELAB": {"L*": 90, "a*": 2, "b*": 2, "C*": 3}, "sunlight_absorbed_by_an_opaque_piece_percent": 22, "daylight_through_a_10_nm_film_percent": 19, "width_of_hyperbolic_range_eV": 0.0, "absorption_of_a_small_sphere_in_water_um2_per_um3": {"400 to 700 nm": 12, "700 to 1350 nm": 2.1}, "mean_interband_ε2_from_800_to_2500_nm": 62}, "ground_state": {"method": "r²SCAN", "program": "dft", "energy_above_hull_meV_per_atom": 36, "magnetic_order": "none"}, "notes_on_the_results": {"notes": ["The free electrons' plasma energy is 4.95 eV (4.4 across c and 5.9 along c). The plasmon is given for light polarised along c, where the crystal conducts best. With the transitions between bands, the lowest plasmon lies at 10.76 eV, where that polarisation's ε₁ rises through zero and ε₂, with the free electrons' part, is 0.28.", "For light polarised along c, the ε₂ of the transitions between bands is already over 1 at 0.3 eV, the lowest energy that is looked at, so no onset is given. A clear window, in which it stays under 1 just above the plasmon, is looked for only where the plasmon lies under 5 eV.", "At 633 nm, depending on the polarisation, it reflects 81% across c and 78% along c, a contrast of 3 points.", "The absorption of a small sphere of it in water has no strong, clear peak between 0.5 and 5 eV, but rises to 223 μm² per μm³ by 5 eV. The sphere's plasmon needs ε₁ near −3.5 and a small ε₂.", "From 0.63 eV to 0.97 eV, ε₁ is negative for one polarisation and positive for another. But to count as hyperbolic it has to be larger in size than ε₂ in both, and no such range is 0.05 eV wide. Within that stretch it comes nearest at 0.77 eV, where ε is 17 + 80i across c and −107 + 55i along c."]}, "run_times": {"this_property": ["r²SCAN single point with independent-particle optics (9 atoms, 250 k-points, 123 bands, k·p interpolation between the k-points): 58 s on 4 vCPUs (AMD EPYC)."]}}